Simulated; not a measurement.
{"formula": "FeRuBr6", "space_group": "Cm", "property": "band gap", "method": {"name": "HSE06, without phonons or spin–orbit coupling", "program": "dft", "known_error": "In our tests on 44 magnetic insulators of 3d metals, HSE06 missed the measured gap, mostly an edge of absorption, by 0.7 eV on average, and was usually too wide."}, "notes": ["Whether the gap is direct is judged in the zone of the magnetic cell, which is twice as large as the crystal's primitive cell and folds its bands.", "HSE06 can hold up moments and open a false gap in a compound that is really a metal, as many with one d electron or a mixed valence are.", "An atomic sphere holds only a third to three quarters of a 4d or 5d ion's spin.", "The remaining notes are on the crystal's structure and ground state.", "r²SCAN+U+rVV10 can choose the wrong magnetic order, or give one to a crystal that really has none."], "caution": "The crystal's structure or ground state is in some doubt; see the notes after the results.", "structure": {"cell": {"a": 6.489, "b": 11.213, "c": 6.043, "beta": 89.65}, "sites": [["Fe", "2a", 0, 0, 0], ["Ru", "2a", -0.0028, 0, 0.54], ["Br", "2a", 0.3204, 0, 0.7719], ["Br", "2a", 0.6939, 0, 0.2831], ["Br", "4b", 0.1517, 0.1527, 0.2882], ["Br", "4b", 0.3379, 0.3391, 0.7693]], "relaxed_in": "r²SCAN+U+rVV10 (U = 2.5 eV on Fe)", "starting_structure": "a guess, made by putting other elements into another crystal's structure, and relaxing or resizing it with learned potentials"}, "values": {"band_gap_eV": 1.61, "gap_type": "direct", "least_direct_gap_eV": 1.61, "sizes_of_the_largest_moments_within_atomic_spheres_μB": {"Fe": 3.94, "Ru": 0.98, "Br": 0.12}}, "ground_state": {"method": "r²SCAN+U+rVV10", "program": "dft", "energy_above_hull_meV_per_atom": 18, "band_gap_eV": 0.24, "magnetic_order": "antiferromagnetic"}, "notes_on_the_results": {"notes": ["The remaining notes are on the crystal's structure and ground state.", "The crystal's structure is within 0.1 Å of space group P31m.", "The ground state leaves out spin–orbit coupling, which is strong on Ru, and can change or remove the moments, and with them the order and any gap."]}, "run_times": {"this_property": ["HSE06 single point with band energies, 2 runs (16 atoms, 24 k-points, spin-polarised): 56 s (bands at 2 k-points) and 3.4 min (bands at 5 k-points) on 16 vCPUs."]}}